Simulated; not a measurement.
{"material": "PtIn₂ on Cd₂SeTe(001)", "family": "metallic compounds on III–V and II–VI semiconductors", "design": {"semiconductor": "Cd2SeTe", "face": "(001)", "contact": "PtIn2"}, "name": "PtIn₂ on Cd₂SeTe(001)", "semiconductor": "Cd2SeTe", "semiconductor_face": "(001)", "contact": "PtIn2", "contact_structure": "relaxed from COD 9009697", "contact_space_group": "Fm-3m", "spin": "none, so any magnetic order is left out", "terminating_element": null, "segregated_element": null, "method": "Periodic cells of alternating semiconductor and contact, each with two interfaces and its own orientation of the contact, which takes the strain. The learned potential PET-MAD chose each cell's endings and arrangement. Our DFT code then relaxed all but the semiconductor's middle in r²SCAN (with that build's own PAW datasets, at 570 eV). That build's own runs of the bulk crystals set its energies and levels against tables of the crystals' lattices, energies of formation and HSE06 band edges. Those tables and the comparison with measurements were made beforehand, with older builds of our DFT code. The potential searched the cell twice, on slabs with 6 and with 12 Å of the contact, and the first structure was kept unless the second was over 0.02 J/m² lower by that potential. A barrier joins r²SCAN's Fermi level to the bulk's HSE06 band edges through the electrostatic potential in that middle, with spin–orbit coupling in the valence edge. It and the interface energy are means of the cell's two interfaces. The interface energy is against the bulk semiconductor and the strained contact, whose strain energy is the learned potential's, at the chemical potentials given, which are in the middle of any range that is left free, and against the pure element for any added atoms. That with no reservoir has each cell at the potentials that favour it least, of those that the two crystals allow with the difference between the two mixed elements held as given. A relaxation has settled once its forces are under 0.12 eV/Å and the next step promises under 0.03 eV, or once they are under 0.35 eV/Å and two steps have gained under 0.03 eV.", "check_against_measurements": {"summary": "This method failed its comparison with measurements on such contacts. Against 47 published barriers of cleanly laid contacts on III–V crystals, nearly all pure metals and two on an antimony-covered face, it was 0.30 eV off (root mean square), and 0.19 eV too low on average. The difference between two contacts on one crystal was 0.22 eV off, which is worse than the 0.17 eV of predicting none, though the difference between two semiconductors under one metal did beat that. These compounds, the ordered alloys and interface energies are unchecked. So these values are this method's, and aren't known to be a real contact's.", "properties": {}}, "notes": ["with one cell, the barrier is that of the arrangement found, and another search could give a different one", "every interface is clean and at 0 K; the search lets the outer 3 to 4 Å of each crystal mix, which for a reactive metal can take up most or all of the contact, as that may be only 11 Å thick", "the search is short and can miss the lowest arrangement, and the barriers have no image lowering or band bending", "the k-mesh is shifted to leave out the zone's centre, so states at a band's very edge aren't sampled; a negative barrier means that the Fermi level lies in the band, and its size is rough", "VASP supplied the band edges' small steps from the k-mesh to the true extrema, and the spin–orbit shift", "the two mixed elements' chemical potentials differ as the energies of formation of CdSe and CdTe do, or as nearly as the contact allows", "Cd₂SeTe is an ordered crystal, which stands for the alloy with equal parts", "a parent compound's calculated gap is 0.2 to 0.4 eV too narrow, so this crystal's is probably narrower than the real alloy's", "the comparison with measurements above has no II–VI crystal; in a separate one, electron barriers on ZnS, ZnTe and CdTe were nearly 0.4 eV too low"], "caution": "Some of these results are doubtful; see the notes after them.", "electron_barrier_eV": 0.18, "hole_barrier_eV": 0.91, "hse06_band_gap_eV": 1.1, "interface_energy_J_per_m2": 0.59, "interface_energy_with_no_reservoir_J_per_m2": 1.17, "values_are": "means over the cells", "cells_without_a_result": 0, "barrier_standard_error_eV": 0.14, "barrier_standard_error_is": "from the 0.14 eV by which such a contact's cells usually scatter", "chemical_potentials_against_the_elements_eV": {"Cd": -0.55, "Se": -0.95, "Te": -0.55, "Pt": -0.91, "In": -0.46}, "cells": [{"contact_face": "(100)", "contact_strains_percent": [-0.6, -0.6], "area_angstrom2": 40.5, "formula": "Cd16In16Pt10Se8Te10", "electron_barrier_eV": 0.18, "hole_barrier_eV": 0.91, "interface_energy_J_per_m2": 0.59, "k_mesh": [4, 4, 1], "largest_force_eV_per_angstrom": 0.04, "relaxation_settled": true, "thickest_mixed_layer_angstrom": 0.0, "contact_atoms": 26, "contact_atoms_over_3.6_angstrom_from_the_semiconductors": 18, "structure_from_the_learned_potential": {"lattice_angstrom": [[4.5, 4.501, 0.0], [-4.5, 4.501, 0.0], [-2.231, 2.251, 41.359]], "species": ["Pt", "Pt", "In", "In", "In", "In", "Pt", "Pt", "Te", "Te", "Cd", "Cd", "Se", "Se", "Cd", "Cd", "Te", "Te", "Cd", "Cd", "Se", "Se", "Cd", "Cd", "Te", "Te", "Cd", "Cd", "Se", "Se", "Cd", "Cd", "Te", "Te", "Cd", "Cd", "Se", "Se", "Cd", "Cd", "Te", "Te", "Pt", "Pt", "In", "In", "In", "In", "Pt", "Pt", "In", "In", "In", "In", "Pt", "Pt", "In", "In", "In", "In"], "cartesian_positions_angstrom": [[0.004, 8.996, -15.77], [0.004, 4.495, -15.77], [0.008, 2.245, -14.155], [0.008, 6.746, -14.155], [2.254, 4.5, -14.095], [-2.246, 4.5, -14.095], [-2.243, 6.75, -12.595], [2.257, 6.75, -12.595], [0.006, 2.257, -11.009], [0.006, 6.758, -11.008], [-0.006, 4.51, -9.276], [-0.006, 0.009, -9.276], [2.245, 4.5, -7.809], [-2.255, 4.5, -7.809], [-2.25, 6.751, -6.324], [2.25, 6.751, -6.324], [-0.0, 6.751, -4.631], [0.0, 2.25, -4.631], [0.0, 0.0, -2.94], [0.0, 4.501, -2.94], [2.25, 4.501, -1.47], [-2.25, 4.501, -1.47], [-2.25, 6.751, 0.0], [2.25, 6.751, 0.0], [-0.0, 6.751, 1.693], [0.0, 2.25, 1.693], [0.0, 0.0, 3.384], [0.0, 4.501, 3.384], [2.25, 4.501, 4.854], [-2.25, 4.501, 4.854], [-2.25, 6.751, 6.324], [2.25, 6.751, 6.324], [-0.0, 6.748, 8.015], [0.0, 2.247, 8.016], [0.008, 4.497, 9.704], [-4.493, 4.496, 9.705], [2.255, 4.498, 11.192], [-2.243, 4.498, 11.192], [-2.243, 2.25, 12.663], [-2.241, 6.75, 12.664], [0.007, 2.232, 14.393], [0.007, 6.731, 14.396], [0.014, 8.982, 15.981], [0.014, 4.481, 15.981], [-2.235, 4.488, 17.475], [2.265, 4.487, 17.475], [0.022, 6.733, 17.54], [0.021, 2.232, 17.54], [-2.228, 6.737, 19.156], [-2.228, 2.236, 19.156], [-2.227, 4.489, 20.754], [2.273, 4.489, 20.754], [0.022, 2.242, 20.762], [0.022, 6.742, 20.762], [0.022, 4.491, 22.373], [-4.478, 4.491, 22.373], [0.023, 6.743, 23.986], [0.023, 2.242, 23.986], [2.273, 4.496, 23.981], [-2.228, 4.496, 23.981]]}, "structure_relaxed_in_r2scan": {"lattice_angstrom": [[4.5, 4.501, 0.0], [-4.5, 4.501, 0.0], [-2.23, 2.248, 41.262]], "species": ["Pt", "Pt", "In", "In", "In", "In", "Pt", "Pt", "Te", "Te", "Cd", "Cd", "Se", "Se", "Cd", "Cd", "Te", "Te", "Cd", "Cd", "Se", "Se", "Cd", "Cd", "Te", "Te", "Cd", "Cd", "Se", "Se", "Cd", "Cd", "Te", "Te", "Cd", "Cd", "Se", "Se", "Cd", "Cd", "Te", "Te", "Pt", "Pt", "In", "In", "In", "In", "Pt", "Pt", "In", "In", "In", "In", "Pt", "Pt", "In", "In", "In", "In"], "cartesian_positions_angstrom": [[0.003, 8.994, -15.678], [0.003, 4.493, -15.678], [0.004, 2.244, -14.136], [0.004, 6.745, -14.136], [2.253, 4.497, -14.115], [-2.247, 4.497, -14.115], [-2.246, 6.748, -12.544], [2.254, 6.748, -12.544], [0.004, 2.254, -10.993], [0.004, 6.754, -10.992], [-0.003, 4.505, -9.275], [-0.003, 0.004, -9.275], [2.248, 4.501, -7.8], [-2.252, 4.501, -7.8], [-2.25, 6.751, -6.324], [2.25, 6.751, -6.324], [0.0, 6.751, -4.631], [0.0, 2.25, -4.631], [0.0, 0.0, -2.94], [0.0, 4.501, -2.94], [2.25, 4.501, -1.47], [-2.25, 4.501, -1.47], [-2.25, 6.751, 0.0], [2.25, 6.751, 0.0], [0.0, 6.751, 1.693], [0.0, 2.25, 1.693], [0.0, 0.0, 3.384], [0.0, 4.501, 3.384], [2.25, 4.501, 4.854], [-2.25, 4.501, 4.854], [-2.25, 6.751, 6.324], [2.25, 6.751, 6.324], [0.001, 6.747, 8.025], [0.001, 2.246, 8.025], [0.006, 4.496, 9.728], [-4.494, 4.496, 9.728], [2.256, 4.495, 11.203], [-2.244, 4.495, 11.203], [-2.243, 2.245, 12.678], [-2.242, 6.746, 12.679], [0.008, 2.236, 14.399], [0.008, 6.737, 14.399], [0.017, 8.987, 15.952], [0.017, 4.486, 15.951], [-2.232, 4.487, 17.526], [2.268, 4.487, 17.526], [0.021, 6.737, 17.545], [0.021, 2.236, 17.545], [-2.228, 6.738, 19.09], [-2.228, 2.238, 19.09], [-2.227, 4.488, 20.738], [2.273, 4.488, 20.738], [0.022, 2.239, 20.738], [0.022, 6.74, 20.738], [0.023, 4.49, 22.341], [-4.477, 4.49, 22.34], [0.024, 6.741, 23.941], [0.024, 2.24, 23.941], [2.273, 4.491, 23.942], [-2.227, 4.491, 23.942]]}}], "notes_on_the_results": {"notes": ["in cell 1 the two interfaces together are rich in the semiconductor's anions, as the search could choose among a face's endings and add atoms; a real contact with fewer to draw on could have another barrier", "the search could add or remove atoms at the chemical potentials given, as if from a reservoir, and the interface energy includes what that gained; had the two crystals been their only source, with pure elements left over or the alloy's proportions shifted, the same cells would give 1.17 J/m², or less if those elements reacted in turn", "along (001) this ordered alloy is a stack of pure planes, and the search tried only three of each face's four endings, so which parent compound's layer meets the contact, and a surplus of up to a plane, may come from that limit or from only a slight preference"]}, "run_times": ["structure search with the learned potential PET-MAD (54 atoms): 203 s on 16 vCPUs (Intel Xeon).", "structure search with the learned potential PET-MAD (60 atoms): 335 s on 16 vCPUs (Intel Xeon).", "r²SCAN relaxation of a contact's cell in our DFT code (60 atoms): 67 s on 16 vCPUs (Intel Xeon).", "r²SCAN single point of a contact's cell in our DFT code (60 atoms): 103 s on 16 vCPUs (Intel Xeon).", "r²SCAN single point of the bulk semiconductor in our DFT code (4 atoms): 4 s on 16 vCPUs (AMD EPYC).", "r²SCAN single points of the bulk references in our DFT code, 6 runs (1 to 4 atoms): 5 to 16 s each on 8 vCPUs (AMD EPYC, Intel Xeon).", "r²SCAN single points of the bulk references in our DFT code (1 atoms): 4 s on 16 vCPUs (AMD EPYC)."]}